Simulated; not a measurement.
{"formula": "NaNb3O8", "space_group": "Ibam", "property": "surface energy and band edges", "of": {"face": "(0 1 1)", "termination": "O, with O at 0.10 Å and 2 O at 0.60 Å beneath it as cut"}, "method": {"name": "r²SCAN on a slab, with HSE06 for the band edges that are marked so", "program": "dft", "known_error": "In our tests on ten faces, ionisation energies were on average 0.4 eV off in HSE06 and 0.8 in r²SCAN, and up to 1.1 and 1.7 too low (MgO), and seven faces' affinities 0.3 and 0.4 eV off on average, and up to 0.9 and 1.2; the surface energy is untested."}, "notes": ["The band edges are the crystal's own, and leave out the face's states in the gap.", "The cut breaks 13.1 Nb–O (1.94 to 2.39 Å) and 4.4 Na–O (2.46 Å) bonds per nm², for the two new faces together.", "The slab is bare and stoichiometric. A learned potential (PET-OMat) chose its cut and starting positions, from which r²SCAN relaxed it, with its middle held. A reconstruction may have been missed.", "The remaining notes are on the crystal's structure and ground state.", "A real form can lie above another if it is made at high pressure or temperature. DFT can also misrank two forms, as r²SCAN puts rutile above anatase, and hcp Co above bcc.", "The gap in r²SCAN is typically 20 to 30% too narrow, by our tests."], "values": {"surface_energy_J_per_m2": 0.91, "ionisation_energy_eV": 7.67, "electron_affinity_eV": 4.9, "ionisation_energy_hse06_eV": 8.45, "electron_affinity_hse06_eV": 4.67, "gap_at_face_eV": 2.47, "filled_surface_states_above_valence_top_eV": 0.3, "tensile_surface_stress_averaged_over_directions_N_per_m": 4.7, "outer_atoms_move_out_from_slab_middle_A": {"O": 0.06}}, "structure": {"cell": {"a": 7.35, "b": 10.272, "c": 7.089}, "sites": [["Na", "4a", 0, 0, 0.25], ["Nb", "4b", 0.5, 0, 0.25], ["Nb", "8j", 0.2467, 0.2371, 0], ["O", "8j", 0.0183, 0.1653, 0], ["O", "8j", 0.1038, 0.5789, 0], ["O", "16k", 0.1992, 0.3619, 0.1995]], "relaxed_in": "r²SCAN", "starting_structure": "a measured one from the Crystallography Open Database", "slab": {"atoms": 72, "thickness_A": 17.5, "surface_cell": {"a": 7.24, "b": 7.24, "gamma": 119.0}}}, "ground_state": {"method": "r²SCAN", "program": "dft", "energy_above_hull_meV_per_atom": 13, "magnetic_order": "none"}, "notes_on_the_results": {"notes": ["Another cut of this face gives 0.86 J/m².", "The remaining notes are on the crystal's structure and ground state.", "The crystal lies 13 meV per atom above another structure of this formula, one built by analogy with a form of LiNb₃O₈, in space group P2_1/c."]}, "run_times": {"this_property": ["The learned potential PET-OMat, first guess at the structure, which DFT may not use (24 atoms): 14 s on 4 vCPUs (AMD EPYC).", "The learned potential PET-OMat, screening and relaxations of candidate slabs, 3 runs (at most 128 atoms): from 1.9 min (1 face) to 14 min (13 faces) on 16 vCPUs (Intel Xeon), summing to 19 min.", "r²SCAN relaxation in a fixed cell, 8 runs (9 k-points, cell with vacuum): from 13 s (48 atoms, 8 steps) to 92 s (72 atoms, 7 steps) on 16 vCPUs, summing to 5.3 min.", "r²SCAN single point, 10 runs (cell with vacuum): from 12 s to 41 s (both of those: 72 atoms, 9 k-points) on 16 vCPUs, summing to 4.2 min.", "r²SCAN single point, 6 runs: from 23 s (24 atoms, 45 k-points) to 48 s (48 atoms, 4 k-points, cell with vacuum) on 4 vCPUs (Intel Xeon), summing to 3.5 min.", "r²SCAN single point with band energies, 4 runs (9 k-points, cell with vacuum): from 22 s (72 atoms, bands at 20 k-points) to 70 s (72 atoms, bands at 13 k-points) on 16 vCPUs, summing to 3.1 min.", "r²SCAN single point with band energies, 2 runs (24 atoms, bands at 1 k-point): 18 s (45 k-points) and 31 s (3×3×3 k-mesh) on 4 vCPUs (Intel Xeon).", "HSE06 single point with band energies (24 atoms, 45 k-points, bands at 4 k-points): 17 s on 16 vCPUs (AMD EPYC).", "HSE06 single point, 4 runs (4 k-points, cell with vacuum): from 22 s (48 atoms) to 92 s (72 atoms) on 16 vCPUs, summing to 3.9 min.", "Together these used 9.8 vCPU-hours.", "These runs were for 4 cuts of its faces together."]}}